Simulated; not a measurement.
{"material": "amorphous SiO₂/largely crystalline HfO₂ with an oxide layer of 75% Nb and 25% La", "family": "dipole layers between amorphous silica and largely crystalline hafnia", "design": {"dopant": "Nb", "codopant": "La", "share": 25}, "added_cations_1e14_per_cm2": {"La": 1.81, "Nb": 5.44}, "method": "Learned potentials made this structure. NEP89 quenched the two films, and PET-MAD relaxed them, and then, with every mass set to 25 u, melted the middle of the stack at 5000 K, held it at 3200 K for 4.5 ps, cooled it to 1400 K in 9 ps and then to 100 K, and relaxed it. r²SCAN at 500 eV (PAW, Γ point, dipole correction) then relaxed it for up to 12 steps, towards 0.12 eV/Å. Atoms tagged 0 stayed where the potentials put them, and those tagged 2 moved as one body. The undoped stacks' and crystalline oxides' values were calculated beforehand in the DFT code, with the same PAW files. A threshold shift is the vacuum step of a blank, which is the same stack with a layer of HfO₂, less this stack's.", "check_against_measurements": "This method missed its check: for six elements, differences between mean shifts were 0.32 V off, where 0.25 was allowed and predicting no change gives 0.44. That supports a large change's direction, and not its size. The other quantities are unchecked. No measured shift was compared for Nb.", "limits": "There is no silicon channel, gate metal or fixed charge, and the layer was put at the interface by hand. The potentials have no explicit long-range electrostatics. PET-MAD's energies favour large dipoles more than r²SCAN's do, so it probably exaggerates differences between layers. The slab's free faces can set its gap. The melt's height is fixed by an assumed volume for each oxide, which the added thickness mostly repeats.", "note": "This is one small glass. Its step scatters from glass to glass by 0.6 to 1.2 V, depending on the layer, so only the mean of many is a prediction. A state's shares are as the DFT code divides it among the atoms, and another division would give other shares.", "zero_of_the_shifts": "The blank only adds HfO₂ to HfO₂, which should shift nothing, yet its vacuum step lies 0.26 ± 0.05 V from that of the stack with no layer, for an unknown cause. So the zero of these shifts is unsure by about that much, and those from the blank were mostly more negative than the measured ones. This layer's mean shift is negative from the blank and positive from the stack with no layer, so the calculation doesn't show which way it moves a threshold.", "threshold_shift_of_all_cells_V": {"mean": -0.256, "standard_error": 0.071, "cells": 127, "mean_from_the_stack_with_no_layer": 0.009}, "r2SCAN": {"vacuum_step_hafnia_less_silica_eV": -0.449, "slab_gap_eV": 3.505, "highest_filled_state_shares": {"O": 0.95, "Si": 0.0, "Hf": 0.04, "Nb": 0.01, "La": 0.0}, "lowest_empty_state_shares": {"O": 0.35, "Si": 0.0, "Hf": 0.09, "Nb": 0.55, "La": 0.01}, "threshold_shift_V": -0.435, "largest_force_left_eV_per_angstrom": 0.095, "dopants": {"La": {"effective_coordination_number": 4.87, "oxygen_bond_angstrom": 2.381, "share_of_its_oxygens_on_Si": 0.44, "share_of_its_oxygens_on_Hf": 0.22}, "Nb": {"effective_coordination_number": 4.13, "oxygen_bond_angstrom": 1.881, "share_of_its_oxygens_on_Si": 0.04, "share_of_its_oxygens_on_Hf": 0.65}}, "Si_O_Si_bridges": 46, "oxygens_on_one_Si": 4, "O_O_bonds": 0}, "structure_from_the_learned_potentials": {"cell_angstrom": [10.5, 10.5, 30.0], "elements": "O Si O O O O Si O O O Si O O Si O O Si Si Si O O Si O O O Si Si O Si O O O Si O O Si Si O O Si O Si O Si O O O O Si Si O O Si O O Si O O Si O O O O O O O Si O O O Si O O O Hf O O O O O Hf O O Hf O O Hf O O O Hf O O O Hf O O O Hf O Hf O O O O O O O O O O O Hf O O Hf Hf Hf O O Hf O O Hf Hf Hf Hf Hf Hf Hf O O O Hf Hf Hf O O O O O O Hf O O O O O Nb O O Nb La O Nb O O O O O Nb O O Nb La O O O O Nb", "tags": "01001000101100110111010010110011010010011000100000010010000101110110111111221222111211221221211221211122211212222211212222212122211111112111121211111111111111111111111111", "positions_angstrom": [[7.891, 5.193, 6.48], [9.35, 1.804, 10.505], [6.822, 0.282, 8.21], [1.609, 0.13, 8.16], [1.759, 1.996, 10.416], [0.536, 1.276, 6.039], [8.693, 3.921, 7.144], [8.406, 7.182, 8.181], [4.076, 8.366, 12.26], [0.491, 7.145, 8.074], [8.874, 4.629, 10.272], [7.825, 1.776, 10.018], [2.058, 3.404, 5.53], [9.74, 7.282, 9.12], [9.647, 6.088, 10.282], [6.277, 9.602, 12.32], [4.563, 2.6, 8.419], [3.721, 6.882, 11.81], [2.718, 4.697, 13.499], [7.363, 4.697, 10.874], [5.439, 8.671, 7.913], [9.985, 9.419, 11.391], [3.94, 5.146, 5.391], [1.858, 6.798, 5.801], [2.696, 4.678, 9.779], [4.308, 0.776, 6.09], [6.118, 5.73, 10.868], [0.787, 9.153, 12.281], [6.03, 9.64, 9.064], [7.02, 7.79, 6.007], [7.905, 8.371, 17.508], [3.893, 0.476, 12.421], [7.302, 1.797, 8.476], [10.022, 8.692, 9.92], [4.41, 7.724, 5.646], [0.564, 7.515, 6.477], [7.259, 8.624, 11.496], [9.622, 7.086, 5.849], [4.414, 2.258, 5.341], [2.784, 3.294, 10.646], [8.733, 8.698, 12.147], [1.221, 1.483, 8.963], [6.127, 2.892, 8.516], [3.434, 6.524, 6.127], [2.539, 3.596, 12.238], [3.928, 3.719, 7.464], [5.436, 10.142, 5.733], [4.317, 1.161, 7.682], [8.194, 6.815, 6.601], [3.628, 3.622, 5.875], [8.135, 2.38, 7.192], [2.569, 6.206, 12.752], [0.884, 2.815, 6.459], [3.536, 6.479, 7.737], [10.128, 1.41, 9.147], [1.424, 10.497, 6.538], [8.848, 4.271, 8.705], [2.868, 0.084, 5.802], [5.616, 8.594, 6.296], [9.628, 3.35, 11.01], [0.703, 9.109, 6.22], [9.119, 5.795, 13.944], [4.096, 4.339, 14.183], [4.858, 9.96, 10.147], [10.112, 3.799, 6.371], [4.11, 2.628, 9.977], [3.69, 5.888, 9.221], [1.507, 2.741, 7.976], [5.308, 5.607, 9.444], [9.529, 1.618, 16.849], [4.738, 9.798, 11.792], [3.28, 7.066, 10.262], [10.37, 9.518, 17.718], [2.451, 9.71, 17.338], [10.108, 0.602, 23.129], [8.361, 9.986, 22.842], [10.136, 1.049, 20.962], [6.609, 9.664, 24.654], [8.359, 7.262, 22.65], [8.356, 2.013, 22.643], [6.571, 4.582, 19.217], [4.798, 0.203, 19.047], [9.374, 6.064, 16.771], [4.857, 8.516, 24.231], [10.127, 6.31, 20.798], [6.904, 0.498, 16.868], [1.357, 8.518, 24.235], [1.357, 4.74, 22.845], [3.457, 4.164, 16.866], [4.857, 9.987, 22.84], [8.357, 3.263, 24.229], [4.948, 8.896, 16.669], [8.358, 4.737, 22.843], [1.553, 1.591, 15.466], [8.056, 7.299, 20.524], [3.109, 1.971, 24.598], [3.112, 7.222, 24.607], [4.963, 5.687, 19.029], [6.608, 5.851, 23.134], [0.652, 3.875, 17.404], [7.403, 2.364, 17.071], [3.359, 3.144, 20.217], [4.855, 4.739, 22.844], [6.604, 7.223, 24.602], [6.607, 1.971, 24.597], [3.052, 0.724, 20.978], [1.31, 1.21, 18.828], [4.854, 7.264, 22.647], [1.165, 9.189, 20.113], [4.855, 2.013, 22.643], [10.104, 1.97, 24.602], [1.357, 9.988, 22.842], [3.107, 0.602, 23.128], [1.354, 7.266, 22.652], [6.379, 5.564, 14.898], [8.165, 2.076, 20.532], [8.359, 8.516, 24.233], [1.924, 5.496, 16.683], [3.106, 9.664, 24.655], [1.354, 2.015, 22.645], [4.856, 3.263, 24.229], [10.109, 9.662, 24.658], [10.105, 7.22, 24.611], [9.989, 4.929, 18.966], [10.107, 5.853, 23.137], [1.628, 2.382, 20.6], [1.356, 3.266, 24.231], [6.609, 0.6, 23.127], [3.106, 5.854, 23.136], [1.493, 7.19, 20.408], [3.378, 8.166, 19.595], [6.564, 6.006, 21.078], [8.404, 0.675, 19.056], [6.271, 9.572, 17.966], [4.812, 7.007, 20.414], [5.006, 1.928, 20.339], [6.607, 4.412, 24.656], [9.129, 8.941, 20.363], [6.382, 8.296, 19.81], [6.66, 0.808, 21.041], [6.701, 4.567, 17.145], [10.107, 4.411, 24.659], [2.888, 10.053, 19.26], [3.105, 4.412, 24.658], [6.589, 3.361, 20.872], [1.126, 7.395, 16.121], [8.207, 5.906, 19.128], [7.281, 9.108, 9.952], [0.733, 2.002, 17.033], [8.383, 3.413, 15.487], [5.723, 2.658, 15.759], [9.573, 8.071, 16.74], [0.415, 7.203, 13.799], [2.619, 9.099, 14.505], [9.989, 10.226, 19.453], [3.03, 6.105, 21.071], [5.967, 2.594, 18.642], [0.187, 3.687, 20.303], [8.484, 3.368, 18.83], [6.796, 7.107, 11.335], [3.176, 8.482, 16.148], [1.184, 6.156, 18.629], [9.753, 0.574, 11.504], [8.142, 5.206, 15.39], [1.934, 0.504, 13.399], [1.568, 4.921, 14.638], [4.858, 5.693, 11.909], [3.547, 6.618, 16.261], [9.422, 8.569, 15.043], [5.068, 4.314, 15.883]]}, "structure_after_r2SCAN": {"cell_angstrom": [10.5, 10.5, 30.0], "elements": "O Si O O O O Si O O O Si O O Si O O Si Si Si O O Si O O O Si Si O Si O O O Si O O Si Si O O Si O Si O Si O O O O Si Si O O Si O O Si O O Si O O O O O O O Si O O O Si O O O Hf O O O O O Hf O O Hf O O Hf O O O Hf O O O Hf O O O Hf O Hf O O O O O O O O O O O Hf O O Hf Hf Hf O O Hf O O Hf Hf Hf Hf Hf Hf Hf O O O Hf Hf Hf O O O O O O Hf O O O O O Nb O O Nb La O Nb O O O O O Nb O O Nb La O O O O Nb", "tags": "01001000101100110111010010110011010010011000100000010010000101110110111111221222111211221221211221211122211212222211212222212122211111112111121211111111111111111111111111", "positions_angstrom": [[7.891, 5.193, 6.48], [9.349, 1.811, 10.5], [6.822, 0.282, 8.21], [1.609, 0.13, 8.16], [1.774, 1.974, 10.402], [0.536, 1.276, 6.039], [8.693, 3.921, 7.144], [8.406, 7.182, 8.181], [4.081, 8.371, 12.23], [0.491, 7.145, 8.074], [8.864, 4.633, 10.27], [7.825, 1.78, 10.014], [2.058, 3.404, 5.53], [9.74, 7.282, 9.12], [9.649, 6.09, 10.278], [6.282, 9.604, 12.312], [4.563, 2.6, 8.419], [3.698, 6.885, 11.814], [2.63, 4.674, 13.442], [7.349, 4.7, 10.849], [5.439, 8.671, 7.913], [9.974, 9.415, 11.356], [3.94, 5.146, 5.391], [1.858, 6.798, 5.801], [2.682, 4.669, 9.734], [4.308, 0.776, 6.09], [6.103, 5.733, 10.875], [0.772, 9.098, 12.22], [6.03, 9.64, 9.064], [7.02, 7.79, 6.007], [7.691, 8.147, 17.388], [3.921, 0.495, 12.413], [7.302, 1.797, 8.476], [9.998, 8.71, 9.876], [4.41, 7.724, 5.646], [0.564, 7.515, 6.477], [7.25, 8.616, 11.491], [9.622, 7.086, 5.849], [4.414, 2.258, 5.341], [2.77, 3.293, 10.614], [8.733, 8.69, 12.117], [1.221, 1.483, 8.963], [6.127, 2.892, 8.516], [3.434, 6.524, 6.127], [2.452, 3.608, 12.174], [3.928, 3.719, 7.464], [5.436, 10.142, 5.733], [4.317, 1.161, 7.682], [8.194, 6.815, 6.601], [3.628, 3.622, 5.875], [8.135, 2.38, 7.192], [2.537, 6.207, 12.742], [0.884, 2.815, 6.459], [3.536, 6.479, 7.737], [10.126, 1.428, 9.135], [1.424, 10.497, 6.538], [8.848, 4.271, 8.705], [2.868, 0.084, 5.802], [5.616, 8.594, 6.296], [9.627, 3.357, 11.0], [0.703, 9.109, 6.22], [9.022, 5.582, 13.827], [3.991, 4.262, 14.114], [4.861, 9.972, 10.138], [10.112, 3.799, 6.371], [4.111, 2.638, 9.974], [3.68, 5.893, 9.223], [1.507, 2.741, 7.976], [5.298, 5.625, 9.445], [9.379, 1.408, 16.769], [4.747, 9.806, 11.786], [3.246, 7.057, 10.264], [10.177, 9.251, 17.626], [2.264, 9.52, 17.249], [9.937, 0.369, 23.023], [8.19, 9.753, 22.736], [9.967, 0.796, 20.872], [6.438, 9.431, 24.548], [8.188, 7.03, 22.544], [8.185, 1.78, 22.536], [6.417, 4.384, 19.112], [4.615, -0.007, 18.944], [9.194, 5.84, 16.662], [4.686, 8.284, 24.125], [9.963, 6.057, 20.707], [6.728, 0.302, 16.781], [1.186, 8.285, 24.128], [1.186, 4.507, 22.738], [3.249, 3.96, 16.737], [4.686, 9.754, 22.733], [8.186, 3.031, 24.122], [4.771, 8.714, 16.575], [8.187, 4.505, 22.736], [1.389, 1.438, 15.373], [7.872, 7.083, 20.429], [2.938, 1.738, 24.492], [2.941, 6.99, 24.501], [4.797, 5.47, 18.9], [6.437, 5.618, 23.027], [0.455, 3.687, 17.289], [7.236, 2.163, 16.959], [3.17, 2.912, 20.119], [4.684, 4.506, 22.737], [6.433, 6.99, 24.496], [6.436, 1.739, 24.49], [2.872, 0.492, 20.874], [1.122, 0.985, 18.728], [4.683, 7.031, 22.541], [0.99, 8.96, 20.013], [4.684, 1.78, 22.536], [9.933, 1.737, 24.495], [1.186, 9.755, 22.736], [2.936, 0.369, 23.021], [1.183, 7.033, 22.546], [6.261, 5.331, 14.761], [8.006, 1.854, 20.433], [8.188, 8.283, 24.127], [1.744, 5.316, 16.592], [2.935, 9.431, 24.548], [1.183, 1.782, 22.538], [4.685, 3.031, 24.122], [9.938, 9.43, 24.552], [9.934, 6.988, 24.504], [9.816, 4.703, 18.883], [9.936, 5.621, 23.03], [1.452, 2.138, 20.509], [1.185, 3.033, 24.124], [6.438, 0.368, 23.02], [2.935, 5.621, 23.029], [1.316, 6.968, 20.316], [3.202, 7.941, 19.494], [6.387, 5.768, 20.96], [8.247, 0.463, 18.959], [6.092, 9.374, 17.877], [4.633, 6.769, 20.303], [4.833, 1.711, 20.219], [6.436, 4.179, 24.55], [8.953, 8.706, 20.242], [6.199, 8.071, 19.713], [6.489, 0.594, 20.922], [6.564, 4.389, 17.033], [9.936, 4.178, 24.552], [2.715, 9.82, 19.168], [2.934, 4.179, 24.552], [6.428, 3.138, 20.749], [0.945, 7.217, 16.005], [8.051, 5.712, 19.02], [7.271, 9.084, 9.942], [0.574, 1.814, 16.948], [8.199, 3.173, 15.34], [5.524, 2.482, 15.656], [9.356, 7.834, 16.64], [0.269, 7.088, 13.705], [2.497, 8.951, 14.422], [9.826, 9.996, 19.344], [2.857, 5.88, 20.959], [5.775, 2.409, 18.512], [-0.021, 3.414, 20.198], [8.301, 3.154, 18.715], [6.796, 7.096, 11.355], [3.004, 8.3, 16.068], [0.99, 5.96, 18.524], [9.758, 0.567, 11.478], [8.01, 4.977, 15.248], [1.923, 0.408, 13.343], [1.427, 4.837, 14.524], [4.836, 5.7, 11.901], [3.372, 6.436, 16.218], [9.197, 8.347, 14.946], [4.919, 4.146, 15.841]]}, "run_times": ["melt and quench of 2 cells with the learned potential PET-MAD, 64 runs (170 atoms): 2,543 to 5,488 s each on 4 vCPUs (AMD EPYC, Intel Xeon).", "r²SCAN relaxation, 128 runs (170 atoms): 110 to 845 s each on 16 vCPUs (AMD EPYC, Intel Xeon).", "HSE06 single point, 4 runs (170 atoms): 463 to 545 s each on 16 vCPUs (AMD EPYC)."]}